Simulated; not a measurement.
{"material": "amorphous SiO₂/largely crystalline HfO₂ with an oxide layer of 75% Al and 25% Ag", "family": "dipole layers between amorphous silica and largely crystalline hafnia", "design": {"dopant": "Al", "codopant": "Ag", "share": 25}, "added_cations_1e14_per_cm2": {"Ag": 1.81, "Al": 5.44}, "method": "Learned potentials made this structure. NEP89 quenched the two films, and PET-MAD relaxed them, and then, with every mass set to 25 u, melted the middle of the stack at 5000 K, held it at 3200 K for 4.5 ps, cooled it to 1400 K in 9 ps and then to 100 K, and relaxed it. r²SCAN at 500 eV (PAW, Γ point, dipole correction) then relaxed it for up to 12 steps, towards 0.12 eV/Å. Atoms tagged 0 stayed where the potentials put them, and those tagged 2 moved as one body. The undoped stacks' and crystalline oxides' values were calculated beforehand in the DFT code, with the same PAW files. A threshold shift is the vacuum step of a blank, which is the same stack with a layer of HfO₂, less this stack's.", "check_against_measurements": "This method missed its check: for six elements, differences between mean shifts were 0.32 V off, where 0.25 was allowed and predicting no change gives 0.44. That supports a large change's direction, and not its size. The other quantities are unchecked. No measured shift was compared for Ag. Measured with Al alone, in other stacks: +40 mV for each 10¹⁴/cm² (Suarez-Segovia et al., IEEE Electron Device Letters), and +0.12 V for 0.56 nm of its oxide (Zheng et al., IEEE Transactions on Electron Devices, 2022).", "limits": "There is no silicon channel, gate metal or fixed charge, and the layer was put at the interface by hand. The potentials have no explicit long-range electrostatics. PET-MAD's energies favour large dipoles more than r²SCAN's do, so it probably exaggerates differences between layers. The slab's free faces can set its gap. The melt's height is fixed by an assumed volume for each oxide, which the added thickness mostly repeats.", "note": "This is one small glass. Its step scatters from glass to glass by 0.6 to 1.2 V, depending on the layer, so only the mean of many is a prediction. A state's shares are as the DFT code divides it among the atoms, and another division would give other shares.", "zero_of_the_shifts": "The blank only adds HfO₂ to HfO₂, which should shift nothing, yet its vacuum step lies 0.26 ± 0.05 V from that of the stack with no layer, for an unknown cause. So the zero of these shifts is unsure by about that much, and those from the blank were mostly more negative than the measured ones.", "threshold_shift_of_all_cells_V": {"mean": -0.353, "standard_error": 0.078, "cells": 125, "mean_from_the_stack_with_no_layer": -0.095}, "r2SCAN": {"vacuum_step_hafnia_less_silica_eV": -3.249, "slab_gap_eV": 2.499, "highest_filled_state_shares": {"Si": 0.07, "O": 0.93, "Hf": 0.0, "Ag": 0.0, "Al": 0.0}, "lowest_empty_state_shares": {"Si": 0.0, "O": 0.41, "Hf": 0.59, "Ag": 0.0, "Al": 0.0}, "threshold_shift_V": 1.465, "largest_force_left_eV_per_angstrom": 0.104, "dopants": {"Ag": {"effective_coordination_number": 4.14, "oxygen_bond_angstrom": 2.382, "share_of_its_oxygens_on_Si": 0.44, "share_of_its_oxygens_on_Hf": 0.44}, "Al": {"effective_coordination_number": 4.11, "oxygen_bond_angstrom": 1.776, "share_of_its_oxygens_on_Si": 0.42, "share_of_its_oxygens_on_Hf": 0.53}}, "Si_O_Si_bridges": 41, "oxygens_on_one_Si": 13, "O_O_bonds": 0}, "structure_from_the_learned_potentials": {"cell_angstrom": [10.5, 10.5, 29.0], "elements": "Si Si Si O O Si O Si O O O O O Si O Si O Si O O O Si O O Si O O O O O Si Si Si O Si Si O Si O O O O Si O Si O O O O O Si Si O O O Si Si O O O Si O O Si O O O O O O O O O O Hf O Hf Hf Hf O O Hf O O O O O O Hf Hf O Hf Hf O O Hf Hf O O Hf Hf Hf O O O Hf O Hf O Hf Hf O O O O O Hf O O Hf O O O O O O O O O O Hf O O O O O Hf O O Hf O O O Hf O Ag Al O O O O Al Al Al O Al O O Al Ag O O", "tags": "011111111000010101011101111100100011001111100111110000000001000010010111211122221121122112212122121221212111221211121122111121211211222121222221111111111111111111", "positions_angstrom": [[6.223, 4.49, 6.772], [6.592, 3.671, 9.858], [10.401, 4.203, 11.872], [3.947, 4.382, 12.768], [6.872, 7.774, 17.961], [1.871, 5.773, 10.414], [0.965, 5.207, 9.205], [8.096, 6.012, 11.418], [1.268, 5.075, 11.751], [4.187, 0.811, 6.121], [7.568, 8.087, 6.223], [6.368, 3.982, 8.3], [7.666, 4.291, 6.024], [4.022, 5.815, 13.546], [9.73, 7.758, 7.704], [3.24, 0.981, 11.537], [4.166, 2.169, 8.315], [7.792, 7.16, 16.739], [9.373, 4.705, 7.958], [9.306, 5.35, 12.205], [2.802, 2.535, 11.172], [10.369, 9.52, 13.312], [4.89, 8.663, 6.576], [8.772, 9.752, 13.351], [6.047, 7.825, 12.412], [6.452, 8.651, 11.038], [8.476, 7.187, 10.347], [8.261, 1.63, 7.286], [3.679, 10.112, 8.415], [10.27, 10.38, 7.432], [7.431, 1.334, 8.516], [9.988, 9.17, 8.446], [6.169, 7.696, 7.032], [6.127, 0.39, 8.597], [7.479, 8.352, 9.786], [3.795, 3.851, 11.219], [9.416, 6.224, 5.674], [9.2, 7.764, 6.169], [9.956, 3.498, 10.442], [3.346, 5.091, 10.284], [2.23, 4.585, 16.942], [0.275, 8.906, 11.823], [1.418, 8.893, 10.658], [8.571, 9.499, 9.123], [10.389, 3.931, 8.971], [7.158, 6.654, 12.563], [7.42, 2.258, 9.851], [7.343, 4.874, 10.577], [2.058, 7.382, 10.62], [7.307, 5.723, 16.251], [9.216, 4.729, 6.328], [3.746, 9.859, 6.795], [6.428, 7.874, 8.655], [5.076, 3.48, 6.166], [2.205, 9.547, 6.254], [0.645, 10.102, 6.098], [0.906, 2.618, 6.429], [0.977, 9.071, 9.066], [0.717, 1.18, 5.626], [5.252, 3.41, 10.705], [3.995, 2.358, 6.695], [5.842, 6.102, 6.734], [2.51, 2.918, 6.303], [4.596, 0.791, 9.078], [4.583, 0.759, 10.655], [0.59, 2.769, 8.049], [10.373, 3.712, 5.752], [2.339, 10.188, 11.096], [10.183, 8.895, 5.403], [4.626, 6.987, 12.54], [6.024, 8.854, 13.634], [4.843, 5.606, 14.978], [9.812, 4.588, 21.774], [5.349, 10.289, 17.462], [6.129, 2.757, 19.423], [3.346, 8.461, 16.205], [1.063, 0.453, 22.068], [6.312, 8.361, 23.164], [2.808, 3.115, 23.167], [6.312, 9.835, 21.775], [4.07, 3.139, 19.237], [9.906, 3.078, 19.63], [6.311, 1.863, 21.582], [1.066, 0.573, 20.02], [4.846, 8.184, 19.592], [4.56, 1.818, 23.54], [1.061, 1.823, 23.54], [4.856, 0.7, 19.92], [6.052, 9.676, 19.147], [9.811, 3.117, 23.167], [2.813, 9.838, 21.781], [9.927, 6.531, 19.253], [6.308, 3.113, 23.166], [9.868, 4.684, 18.533], [1.061, 7.071, 23.54], [9.814, 8.366, 23.169], [3.214, 6.501, 16.168], [2.812, 1.865, 21.581], [2.937, 9.787, 18.67], [4.561, 0.451, 22.066], [4.559, 5.7, 22.06], [9.997, 10.237, 18.959], [6.314, 7.111, 21.578], [4.347, 5.691, 20.044], [8.057, 1.818, 23.538], [2.856, 1.398, 19.367], [6.261, 2.326, 17.475], [2.822, 4.809, 18.918], [8.062, 7.068, 23.533], [1.06, 5.704, 22.064], [6.088, 6.41, 19.333], [1.057, 4.265, 23.593], [8.063, 6.198, 19.966], [2.148, 2.541, 14.928], [10.042, 1.703, 18.236], [4.56, 4.259, 23.588], [1.289, 2.784, 16.861], [1.21, 5.779, 20.007], [9.817, 1.867, 21.583], [2.812, 8.364, 23.167], [3.638, 1.009, 13.073], [8.018, 2.81, 19.905], [4.103, 0.51, 15.543], [8.024, 10.204, 19.625], [8.06, 4.261, 23.589], [4.579, 5.634, 17.483], [9.814, 9.838, 21.78], [9.396, 7.162, 17.262], [10.301, 2.502, 15.644], [6.31, 4.585, 21.775], [2.578, 8.083, 19.59], [6.431, 4.56, 18.6], [4.563, 7.066, 23.533], [2.81, 7.115, 21.58], [9.822, 7.117, 21.581], [0.672, 0.394, 13.604], [8.06, 5.7, 22.062], [10.121, 9.791, 17.095], [2.808, 4.587, 21.778], [8.061, 0.45, 22.067], [4.563, 9.508, 23.592], [8.06, 9.51, 23.592], [1.064, 9.513, 23.597], [5.827, 4.391, 16.518], [6.953, 0.466, 15.282], [8.585, 1.429, 16.268], [3.728, 1.928, 14.56], [0.492, 8.403, 19.412], [0.232, 8.474, 14.537], [0.0, 3.075, 12.937], [1.567, 3.122, 19.107], [9.868, 8.496, 16.01], [0.598, 2.041, 14.134], [5.67, 1.166, 16.199], [8.067, 8.315, 15.598], [7.411, 9.574, 14.389], [2.534, 1.289, 17.378], [2.653, 6.364, 14.222], [3.543, 10.065, 16.954], [3.484, 9.173, 13.908], [2.473, 6.839, 18.133], [5.104, 2.81, 15.325]]}, "structure_after_r2SCAN": {"cell_angstrom": [10.5, 10.5, 29.0], "elements": "Si Si Si O O Si O Si O O O O O Si O Si O Si O O O Si O O Si O O O O O Si Si Si O Si Si O Si O O O O Si O Si O O O O O Si Si O O O Si Si O O O Si O O Si O O O O O O O O O O Hf O Hf Hf Hf O O Hf O O O O O O Hf Hf O Hf Hf O O Hf Hf O O Hf Hf Hf O O O Hf O Hf O Hf Hf O O O O O Hf O O Hf O O O O O O O O O O Hf O O O O O Hf O O Hf O O O Hf O Ag Al O O O O Al Al Al O Al O O Al Ag O O", "tags": "011111111000010101011101111100100011001111100111110000000001000010010111211122221121122112212122121221212111221211121122111121211211222121222221111111111111111111", "positions_angstrom": [[6.223, 4.49, 6.772], [6.625, 3.657, 9.846], [10.449, 4.214, 11.868], [3.975, 4.328, 12.738], [6.987, 7.696, 17.942], [1.906, 5.758, 10.385], [0.971, 5.202, 9.199], [8.128, 5.998, 11.403], [1.324, 5.068, 11.738], [4.187, 0.811, 6.121], [7.568, 8.087, 6.223], [6.368, 3.982, 8.3], [7.666, 4.291, 6.024], [4.065, 5.748, 13.518], [9.73, 7.758, 7.704], [3.256, 0.955, 11.514], [4.166, 2.169, 8.315], [7.888, 7.092, 16.7], [9.373, 4.705, 7.958], [9.357, 5.367, 12.19], [2.819, 2.508, 11.15], [10.404, 9.489, 13.276], [4.89, 8.663, 6.576], [8.803, 9.667, 13.318], [6.065, 7.776, 12.398], [6.464, 8.626, 11.044], [8.485, 7.179, 10.334], [8.243, 1.618, 7.243], [3.679, 10.112, 8.415], [10.27, 10.38, 7.432], [7.428, 1.334, 8.482], [9.988, 9.17, 8.446], [6.169, 7.696, 7.032], [6.127, 0.39, 8.597], [7.486, 8.345, 9.776], [3.824, 3.818, 11.18], [9.416, 6.224, 5.674], [9.2, 7.764, 6.169], [9.994, 3.492, 10.454], [3.375, 5.061, 10.25], [2.349, 4.487, 16.929], [0.313, 8.876, 11.802], [1.45, 8.87, 10.633], [8.571, 9.499, 9.123], [10.389, 3.931, 8.971], [7.186, 6.62, 12.558], [7.462, 2.252, 9.821], [7.381, 4.846, 10.581], [2.1, 7.366, 10.588], [7.388, 5.664, 16.217], [9.216, 4.729, 6.328], [3.746, 9.859, 6.795], [6.428, 7.874, 8.655], [5.076, 3.48, 6.166], [2.205, 9.547, 6.254], [0.645, 10.102, 6.098], [0.906, 2.618, 6.429], [0.977, 9.071, 9.066], [0.717, 1.18, 5.626], [5.286, 3.38, 10.69], [3.995, 2.358, 6.695], [5.842, 6.102, 6.734], [2.51, 2.918, 6.303], [4.596, 0.791, 9.078], [4.609, 0.738, 10.657], [0.59, 2.769, 8.049], [10.373, 3.712, 5.752], [2.36, 10.163, 11.084], [10.183, 8.895, 5.403], [4.647, 6.932, 12.523], [6.041, 8.781, 13.644], [4.913, 5.524, 14.942], [9.913, 4.434, 21.731], [5.428, 10.212, 17.433], [6.247, 2.652, 19.356], [3.431, 8.367, 16.172], [1.164, 0.299, 22.024], [6.412, 8.208, 23.121], [2.908, 2.961, 23.123], [6.412, 9.681, 21.732], [4.187, 3.022, 19.225], [9.99, 2.989, 19.605], [6.412, 1.709, 21.538], [1.179, 0.432, 19.985], [4.943, 8.071, 19.555], [4.66, 1.664, 23.496], [1.162, 1.669, 23.496], [4.937, 0.554, 19.895], [6.145, 9.562, 19.091], [9.912, 2.963, 23.123], [2.914, 9.684, 21.738], [10.036, 6.401, 19.18], [6.409, 2.96, 23.123], [10.0, 4.561, 18.444], [1.162, 6.917, 23.497], [9.915, 8.212, 23.125], [3.295, 6.408, 16.149], [2.913, 1.712, 21.538], [3.033, 9.672, 18.619], [4.662, 0.297, 22.023], [4.66, 5.546, 22.016], [10.086, 10.13, 18.944], [6.415, 6.958, 21.534], [4.454, 5.571, 20.009], [8.158, 1.665, 23.494], [2.955, 1.283, 19.324], [6.385, 2.22, 17.429], [2.928, 4.689, 18.898], [8.163, 6.914, 23.49], [1.162, 5.551, 22.02], [6.186, 6.297, 19.283], [1.158, 4.111, 23.55], [8.174, 6.079, 19.908], [2.207, 2.464, 14.92], [10.103, 1.589, 18.255], [4.661, 4.106, 23.544], [1.371, 2.712, 16.835], [1.298, 5.622, 19.973], [9.918, 1.714, 21.54], [2.913, 8.21, 23.123], [3.646, 0.954, 13.054], [8.106, 2.852, 19.959], [4.178, 0.43, 15.507], [8.109, 10.147, 19.628], [8.161, 4.107, 23.546], [4.69, 5.565, 17.45], [9.915, 9.684, 21.736], [9.495, 7.074, 17.204], [10.361, 2.471, 15.65], [6.411, 4.431, 21.731], [2.68, 7.988, 19.556], [6.504, 4.453, 18.548], [4.664, 6.912, 23.49], [2.911, 6.961, 21.536], [9.923, 6.963, 21.537], [0.66, 0.385, 13.581], [8.161, 5.546, 22.019], [10.206, 9.69, 17.088], [2.909, 4.434, 21.735], [8.162, 0.296, 22.023], [4.664, 9.354, 23.548], [8.161, 9.356, 23.549], [1.164, 9.36, 23.553], [5.915, 4.317, 16.458], [7.024, 0.385, 15.249], [8.712, 1.256, 16.184], [3.784, 1.849, 14.538], [0.581, 8.278, 19.385], [0.31, 8.449, 14.495], [0.045, 3.111, 12.969], [1.675, 3.004, 19.085], [9.944, 8.436, 15.959], [0.64, 2.028, 14.115], [5.744, 1.086, 16.157], [8.139, 8.262, 15.578], [7.45, 9.49, 14.351], [2.615, 1.19, 17.348], [2.705, 6.277, 14.229], [3.626, 9.972, 16.902], [3.46, 9.107, 13.849], [2.557, 6.733, 18.121], [5.156, 2.727, 15.312]]}, "run_times": ["melt and quench of 2 cells with the learned potential PET-MAD, 64 runs (162 atoms): 2,179 to 6,500 s each on 4 vCPUs (AMD EPYC, Intel Xeon).", "r²SCAN relaxation, 127 runs (162 atoms): 92 to 948 s each on 16 vCPUs (AMD EPYC, Intel Xeon).", "HSE06 single point, 4 runs (162 atoms): 328 to 1,134 s each on 16 vCPUs (AMD EPYC, Intel Xeon)."]}